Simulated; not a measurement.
{"formula": "CsCd4As3", "space_group": "P4/mmm", "property": "orbital make-up of the electronic states", "method": {"name": "r²SCAN+rVV10, with Löwdin's projections of the states", "program": "our DFT code", "known_error": "In our tests on 61 crystals, our DFT code and VASP agreed within 0.05 eV on a centre and 1 point on a share nine times in ten, but another choice of orbitals often changes a share by 10 to 60% of itself, and typically moves a centre by 0.1 eV, or by 0.3 for an early metal's d and 0.7 for a metal's p."}, "notes": ["Our DFT code projects the states on free atoms' orbitals, made orthogonal by Löwdin's method, and our own script averages over energy, so counts and shares are approximate.", "A shell's centre is the mean energy of the middle 80% of its filled states, over all its element's atoms, and its marks are the means around their 10% and 90% points. Its count includes its share of the bonds, so a formally empty shell has one too.", "In our tests against measurement (in arXiv:1505.05245 and arXiv:2007.11150), r²SCAN put the d states of Zn and Cd 1.6 to 3.2 eV too high.", "Energies are from the valence-band top, and states are counted down to −17 eV. A shell may have gaps between its marks, so its centre is a mean and needn't be a level. Weight in a distant band can pull a mark far out, and the centre too.", "The shares of the highest filled and the lowest empty state are means over any states that are degenerate with them. Those within 0.3 eV can differ, since a flatter band nearby can outweigh that state.", "The empty d shell of Cs isn't projected on, so the other atoms' shares take in part of that weight.", "These states are calculated without spin–orbit coupling, which would split Cs 5p."], "caution": "Some of these results are doubtful; see the notes after them.", "structure": {"cell": {"a": 4.498, "c": 10.788}, "sites": [["Cs", "1a", 0, 0, 0], ["Cd", "4i", 0, 0.5, 0.3365], ["As", "1b", 0, 0, 0.5], ["As", "2h", 0.5, 0.5, 0.1981]], "relaxed_in": "r²SCAN+rVV10", "starting_structure": "a measured one from the Crystallography Open Database"}, "values": {"filled_shells": {"Cs 5p": {"electrons_per_atom": 6.0, "centre_eV": -9.19, "lower_mark_eV": -9.4, "upper_mark_eV": -8.7}, "Cd 4d": {"electrons_per_atom": 10.0, "centre_eV": -9.01, "lower_mark_eV": -9.5, "upper_mark_eV": -8.5}, "As 4s": {"electrons_per_atom": 1.9, "centre_eV": -10.58, "lower_mark_eV": -11.7, "upper_mark_eV": -5.9}, "As 4p": {"electrons_per_atom": 4.6, "centre_eV": -2.35, "lower_mark_eV": -5.6, "upper_mark_eV": -0.7}}, "shares_within_0.3_eV_of_the_valence_band_top_percent": {"As 4p": 92, "Cd 4d": 4, "the rest": 3}, "shares_within_0.3_eV_of_the_conduction_band_bottom_percent": {"As 4p": 9, "As 4s": 3, "Cd 4d": 1, "the rest": 86}, "shares_of_the_highest_filled_state_percent": {"As 4p": 92, "Cd 4d": 4, "the rest": 3}, "shares_of_the_lowest_empty_state_percent": {"As 4p": 28, "As 4s": 21, "Cd 4d": 1, "the rest": 50}}, "ground_state": {"method": "r²SCAN+rVV10", "program": "our DFT code", "energy_above_hull_meV_per_atom": 0, "magnetic_order": "none"}, "notes_on_the_results": {"notes": ["Cs 5p nowhere holds most of the states, so it has no band of its own.", "The rest of the states lies in shells that aren't named, such as most elements' outer s, or in no orbital, as between the atoms. At the conduction-band bottom it is so large that the named shells are a poor description. Most metals' empty p shells aren't projected on, so their neighbours' counts and shares take in part of that weight.", "The remaining notes are on the crystal's structure and ground state.", "An estimate puts this formula's other structure higher. It rests on a stored DFT result in our DFT code's r²SCAN, shifted by a fit to the scale of our DFT code's r²SCAN+rVV10. Only the shift depends on a structure that a learned potential relaxed.", "At its size, the gap in r²SCAN+rVV10 is typically 20 to 40% too narrow, by our tests, and can be under half the real one."]}, "run_times": {"this_property": ["Our DFT code, r²SCAN+rVV10 single point with density of states (8 atoms, 147 k-points, 1,014-point k-mesh for the density of states): 17 s on 16 vCPUs (AMD EPYC)."]}}